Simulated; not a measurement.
{"formula": "Ni3Rh3Cu", "space_group": "P6_3/m", "property": "orbital make-up of the electronic states", "method": {"name": "r²SCAN, with Löwdin's projections of the states", "program": "our DFT code", "known_error": "In our tests on 61 crystals, our DFT code and VASP agreed within 0.05 eV on a centre and 1 point on a share nine times in ten, but another choice of orbitals often changes a share by 10 to 60% of itself, and typically moves a centre by 0.1 eV, or by 0.3 for an early metal's d and 0.7 for a metal's p."}, "notes": ["Our DFT code projects the states on free atoms' orbitals, made orthogonal by Löwdin's method, and our own script averages over energy, so counts and shares are approximate.", "A shell's centre is the mean energy of the middle 80% of its filled states, over all its element's atoms, and its marks are the means around their 10% and 90% points. Its count includes its share of the bonds, so a formally empty shell has one too.", "Energies are from the Fermi level, and states are counted down to −12 eV. A shell may have gaps between its marks, so its centre is a mean and needn't be a level. Weight in a distant band can pull a mark far out, and the centre too.", "Densities of states are of both spins, and are converged to about 5%, except beside narrow peaks and in dips. Those at the Fermi level are averaged over about 0.1 eV, so beside a steep edge they take in its tail.", "The rest of the states lies in shells that aren't named, such as most elements' outer s, or in no orbital, as between the atoms. Most metals' empty p shells aren't projected on, so their neighbours' counts and shares take in part of that weight.", "The remaining notes are on the crystal's structure and ground state.", "r²SCAN can give a metal moments that are too large, or that the real one lacks, and can choose the wrong order."], "caution": "The crystal's structure or ground state is in some doubt; see the notes after the results.", "structure": {"cell": {"a": 6.886, "c": 4.207}, "sites": [["Ni", "6h", 0.0409, 0.2251, 0.25], ["Rh", "6h", 0.4675, 0.3752, 0.25], ["Cu", "2c", "1/3", "2/3", 0.25]], "relaxed_in": "r²SCAN", "starting_structure": "a calculated one from the Alexandria database"}, "values": {"filled_shells": {"Ni 3d": {"electrons_per_atom": 8.7, "centre_eV": -2.3, "lower_mark_eV": -4.3, "upper_mark_eV": -0.7}, "Rh 4d": {"electrons_per_atom": 8.3, "centre_eV": -3.06, "lower_mark_eV": -5.3, "upper_mark_eV": -0.7}, "Cu 3d": {"electrons_per_atom": 9.7, "centre_eV": -2.99, "lower_mark_eV": -4.7, "upper_mark_eV": -1.4}}, "states_at_the_fermi_level_per_eV_per_atom": 1.13, "mean_states_per_eV_per_atom_in_ranges_from_the_fermi_level": {"−1.5 to 0 eV": 1.49, "−0.3 to 0 eV": 1.04, "0 to 0.3 eV": 1.2, "0 to 1.5 eV": 0.74}, "shares_at_the_fermi_level_percent": {"Ni 3d": 51, "Rh 4d": 36, "Cu 3d": 4, "the rest": 8}, "states_at_the_fermi_level_per_eV_per_atom_of_its_element": {"Ni 3d": 1.36, "Rh 4d": 0.97, "Cu 3d": 0.34}}, "ground_state": {"method": "r²SCAN", "program": "our DFT code", "energy_above_hull_meV_per_atom": 66, "magnetic_order": "ferromagnetic"}, "notes_on_the_results": {"notes": ["Within 1.5 eV of the Fermi level the density of states, per eV and atom and averaged over about 0.1 eV, is highest (2.04) at −1.45 eV. Within 1.5 eV of the Fermi level it is lowest (0.25) at +1.30 eV.", "The remaining notes are on the crystal's structure and ground state.", "The ground state leaves out spin–orbit coupling, which is strong on Rh, and can change or remove the moments, and with them the order and any gap."]}, "run_times": {"this_property": ["Our DFT code, r²SCAN single point with density of states (14 atoms, 324 k-points, 1,936-point k-mesh for the density of states, spin-polarised): 1.9 min on 16 vCPUs (Intel Xeon)."]}}